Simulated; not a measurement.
{"step": "RuCp2* + O* → Ru(Cp)* + cyclo[CH(O)CHCHCHCH]*", "covered_by": "O*, 8 in the cell, or 5.0 a nm²", "abbreviations": {"Cp": "cyclopentadienyl, C5H5"}, "face": "Ru(0001)", "about": "Part of a network of reactions for the thermal atomic layer deposition of Ru on itself. The slab was cut from the crystal at rev-vdW-DF2's lattice (a = 2.711, c = 4.276 Å), and is 6.4 Å thick, with its lowest 50% of atoms held. In rev-vdW-DF2's tests of this slab with Cl, CO and an adatom, a finer k-mesh than the energies' moved an energy of adsorption by up to 0.01 eV (0.5%), a wider cell (where the site was the same) by 0.01 eV (0.6%), and more held layers by 0.07 eV (3.3%), where the percentages are of those energies' mean size.", "method": "Plane-wave PAW DFT in our DFT code. rev-vdW-DF2 made the structures and vibrations, from starts that learned potentials proposed, and r²SCAN+rVV10, optB88-vdW and RPBE are single points on those structures. optB88-vdW is close kin to rev-vdW-DF2, so their agreement shows little. RPBE has no dispersion, so it binds large fragments too weakly, to the slab and to each other. A star marks what is adsorbed. Energies are electronic, with no zero-point energy unless they say so. PET-MAD ran with D3 dispersion. The slab is Ru100, with its lowest 50 atoms held, in a cell of 1.59 nm² by 27.5 Å, with a dipole correction. Its k-mesh is 2×2 shifted for structures and 3×3 shifted for energies, which are extrapolated from a Gaussian smearing of 0.2 eV. Each energy had a search for lower electronic states. rev-vdW-DF2's also tested for a magnet, and the other methods have spin only where it found one. In a bond or a structure the slab's atoms are marked (s) and the layer's (l), and z is from the slab's highest atom under the layer alone. Atoms count as bonded within 1.22 times the sum of their covalent radii plus 0.1 Å, and hollows of different stacking aren't told apart. Wavenumbers are with the slab held still, so by the reduced mass the stretch of a bond to one of its atoms is too low, by up to about half where that atom is much the lighter. The layer is held still too, so the stretch of a heavy atom's bond to one of its light atoms can be several times too low. The layer's copies are spectators, and whatever the equation names is added to them. Every structure has that same count, which stay whole on the slab but are arranged anew, and its energy is taken against the layer alone, as its own search arranged it, which needn't be the lowest way. What is added can squeeze the spectators into the rest of a small cell, which can cost more than on a wide face at this coverage. Only a metal atom that is added, bare or in a complex, may bond to spectators, and not if one of its ligands is their like. Any other bond to one counts as another species, and so as another step. Whether such a layer would form, or last at a process's temperature, isn't tested here. Each reactant and product is at its lowest found, in a cell of its own with the whole layer. But RuCp2* was sought by landing the free molecule, so a lower form may lie behind a barrier. A path may pass through such a form, and the values still count from the given one.", "the_layer_alone_in_rev-vdW-DF2": {"copies_by_their_bonds": {"O to 3 Ru": 8}}, "search": "The learned potential PET-MAD began 64 scans, and refined the lowest. DFT tried 4 of its lowest paths, and a lower one may exist. Moves between sites, of the spectators too, are taken to be faster than the step.", "known_errors": ["Against 15 barriers of small molecules on Ru, Rh, Ir and NiAl, derived from measurements (three are those of functionals that match molecular beams, one of them RPBE), the mean absolute error was 0.41 eV (46% of the mean size) in rev-vdW-DF2, 0.50 (55%) in r²SCAN+rVV10, 0.35 (39%) in optB88-vdW and 0.16 (18%) in RPBE. On average rev-vdW-DF2 put the 7 from the gas 0.56 eV (77%) too low, the 5 splittings on the surface 0.29 eV (31%) too low and the 3 recombinations 0.28 eV (22%) too high. In rev-vdW-DF2, 29 differences between them of over 0.2 eV (0.87 on average) were 58% off, and 86% had the right sign. So rev-vdW-DF2 missed our pass mark (0.2 eV and 25%, with differences under 50% off and 85% right in sign). RPBE met it. Trends between faces are barely tested. No measured case had a halogen, a precursor or a large ligand, or was on Mo or a silicide.", "In all 26 whole reactions that were checked against tabulated enthalpies (of metal halides, carbonyls and RuO₄), all four methods put the way from the gaseous precursor to the film too far uphill, by a mean 1.6 to 1.9 eV a molecule (47% to 57% of the mean size). Their spread doesn't show this error, and how it's shared among the steps is unknown.", "That check is of clean faces. Among spectators only two values were checked, water's binding among O on Ru and CO's barrier to burning among O on Rh (with 0.44 of a layer, against the measured 0.5), and the mean absolute error was 0.18 eV (20% of the mean size) in rev-vdW-DF2, 0.33 (37%) in r²SCAN+rVV10, 0.18 (21%) in optB88-vdW and 0.27 (30%) in RPBE. These are too few for a pass.", "A lower arrangement may exist. A fragment that is no step's reactant has seldom had such a start.", "Of 161 random states and tops on covered faces, a search twice as long from another seed found one lower by over 0.1 eV for 29 (18%), by 1.12 eV at most, and only a higher one for 25. It found one for 1 of the 2 that had none.", "In 14 random cases with no spin in the narrower cells, VASP's r²SCAN+rVV10 gave the saddles' heights over their two ends within 0.008 eV of this program's on average (1.0% of their mean size), and 0.04 eV at worst."], "outcome": "On the lowest proposed path DFT couldn't converge this step's saddle, so the barrier is only an estimate, which may be too high or too low. The top is no stationary point: DFT relaxed it with its reacting coordinates held where PET-MAD's path was highest, and with springs on any other bond within the adsorbate that was about to part. Its distances from the slab were held too, as a first relaxation slid away from that point or was otherwise unsound. ", "in_rev-vdW-DF2": {"apart": {"RuCp2*": "C to 1 Ru", "O*": "O to 3 Ru"}, "at_the_top": {"bonds_to_the_slab_Å": {"C6–Ru(s)": [2.21], "C8–Ru(s)": [2.32], "O22–Ru(s)": [1.99, 1.99, 2.02]}, "own_bonds_Å": {"C2–C4": 1.41, "Ru1–C6": 2.27, "C4–C6": 1.43, "Ru1–C8": 2.48, "C6–C8": 1.49, "C2–C10": 1.41, "C8–C10": 1.43, "Ru1–C12": 2.15, "Ru1–C14": 2.14, "C12–C14": 1.44, "Ru1–C16": 2.13, "C14–C16": 1.44, "Ru1–C18": 2.15, "C16–C18": 1.44, "Ru1–C20": 2.14, "C12–C20": 1.44, "C18–C20": 1.43}, "bader_charge_e": -0.46, "bader_charges_e": {"Ru1": 0.61, "C2": -0.03, "C4": -0.09, "C6": -0.28, "C8": -0.26, "C10": -0.06, "C12": -0.09, "C14": -0.09, "C16": -0.07, "C18": -0.06, "C20": -0.08, "O22": -0.87}, "work_function_eV": {"the_layer_alone": 5.69, "with_it": 4.19}, "wavenumbers_cm-1": "91i 31 35 51 64 81 86 108 126 144 170 365 394 396 403 420 445 499 529 551 552 579 623 742 778 801 803 807 821 825 833 841 852 877 893 902 922 982 985 989 1037 1040 1050 1061 1083 1098 1210 1243 1274 1323 1342 1349 1391 1395 1397 1418 2716 2981 3120 3129 3130 3134 3140 3141 3146 3150", "to_the_nearest_spectators_Å": ["H9–O(l) 2.27", "H5–O(l) 2.40", "H11–O(l) 2.74"]}}, "notes": ["Some of the clean face's values are from a cell of another width.", "The clean face's top is no saddle."], "run_times": ["a search for a fragment's layers with the learned potential PET-MAD (137 atoms): 3,325 s on 16 vCPUs (AMD EPYC).", "anneals by molecular dynamics, and relaxations with a learned potential, and not DFT (108 atoms): 91 s on one shared H100.", "relaxations with a learned potential, and not DFT (108 atoms): 1 s on one shared H100.", "rev-vdW-DF2 relaxation of a slab in our DFT code, 4 runs (108 atoms): 76 to 169 s each on 16 vCPUs (AMD EPYC).", "rev-vdW-DF2 single point on a slab in our DFT code, with a search for lower electronic states, 4 runs (108 to 130 atoms): 48 to 1,494 s each on 16 vCPUs (AMD EPYC).", "a search for a fragment's poses with the learned potential PET-MAD (121 atoms): 428 s on 16 vCPUs (AMD EPYC).", "a search for a step's saddles with the learned potential PET-MAD, 2 runs (122 to 130 atoms): 5,316 to 6,499 s each on 16 vCPUs (AMD EPYC).", "a search for a fragment's poses among spectators with the learned potential PET-MAD (129 atoms): 305 s on 16 vCPUs (AMD EPYC).", "rev-vdW-DF2 search for a saddle and its ends in our DFT code, with the learned potential PET-MAD choosing the steps (130 atoms): 15,305 s on 16 vCPUs (AMD EPYC).", "r²SCAN+rVV10 single point on a slab in our DFT code, with a search for lower electronic states, 2 runs (108 to 130 atoms): 284 to 686 s each on 16 vCPUs (AMD EPYC).", "optB88-vdW single point on a slab in our DFT code, with a search for lower electronic states, 2 runs (108 to 130 atoms): 93 to 185 s each on 16 vCPUs (AMD EPYC).", "RPBE single point on a slab in our DFT code, with a search for lower electronic states, 2 runs (108 to 130 atoms): 75 to 150 s each on 16 vCPUs (AMD EPYC).", "rev-vdW-DF2 relaxation of a held top in our DFT code, with the learned potential PET-MAD choosing the steps (130 atoms): 400 s on 16 vCPUs (AMD EPYC).", "rev-vdW-DF2 force constants of an adsorbate by finite differences in our DFT code, 4 runs (130 atoms): 1,908 to 2,172 s each on 16 vCPUs (AMD EPYC)."]}